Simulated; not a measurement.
{"formula": "Ba6PtSb2N", "space_group": "P2_1/c", "property": "band gap", "method": {"name": "HSE06, without phonons or spin–orbit coupling", "program": "dft", "known_error": "In our tests HSE06 left no gap in two magnets that are measured to have one of about 1 eV or more."}, "notes": ["The calculation keeps the crystal's symmetry, so it could miss a gap that needs orbitals or charges to order, or atoms to pair."], "caution": "The crystal's structure or ground state is in some doubt; see the notes after the results.", "values": {"band_gap_eV": 0.0}, "structure": {"cell": {"a": 7.748, "b": 8.415, "c": 13.7, "beta": 124.52}, "sites": [["Ba", "4e", 0.1639, 0.1842, 0.4561], ["Ba", "4e", 0.2803, 0.7128, 0.4572], ["Ba", "4e", 0.3495, 0.0246, 0.265], ["Pt", "2a", 0, 0, 0], ["Sb", "4e", 0.2207, 0.0732, 0.7508], ["N", "2d", 0.5, 0, 0.5]], "relaxed_in": "r²SCAN+rVV10", "starting_structure": "a calculated one from the Alexandria database"}, "ground_state": {"method": "r²SCAN+rVV10", "program": "dft", "energy_above_hull_meV_per_atom": 91, "band_gap_eV": 0.0, "band_gap_with_spin_orbit_eV": 0.0, "magnetic_order": "ferromagnetic", "kind_of_order_is_decided_in_this_method": false}, "notes_on_the_results": {"notes": ["The valence and conduction bands overlap, by at least 0.06 eV.", "It isn't counted as a half-metal in HSE06: the minority spin has a gap of 1.76 eV, but the Fermi level lies at or beyond its upper edge.", "The remaining notes are on the crystal's structure and ground state.", "The magnetic order is undecided, since the lowest states are too close to rank with confidence. DFT often gives a metal weak moments that the real one lacks, so this one's may not be real."]}, "run_times": {"this_property": ["HSE06 single point with band energies (20 atoms, 18 k-points, bands at 7 k-points, spin-polarised): 1.8 min on 32 vCPUs (Intel Xeon).", "PBEsol+U single point (20 atoms, 4 k-points, spin-polarised): 23 s on 4 vCPUs (Intel Xeon).", "HSE06 single point (20 atoms, 18 k-points, spin-polarised): 63 s on 32 vCPUs (Intel Xeon).", "Together these used 93 vCPU-minutes."]}}